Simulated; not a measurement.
{"formula": "Ti4Ru5Sn", "space_group": "P4/mmm", "property": "plasma frequency and Fermi velocity", "method": {"name": "r²SCAN", "program": "The DFT code and BoltzTraP2 26.3.1", "known_error": "In our tests on 28 metals, its plasma frequencies missed the measured ones by 13% in the median and were mostly too high, most of all in the magnets Fe and FeSn, at 1.7 and 2.6 times the measured."}, "notes": ["BoltzTraP2 interpolated the bands from 344 irreducible k-points. The sums over the Fermi surface are at 300 K, without spin–orbit coupling. The plasma frequency is Drude's, unscreened. All electrons are taken to have one mean free path λ, which isn't calculated. Correlations that make electrons heavier are left out."], "structure": {"cell": {"a": 3.093, "c": 15.459}, "sites": [["Ti", "2g", 0, 0, 0.0985], ["Ti", "2g", 0, 0, 0.2962], ["Ru", "1c", 0.5, 0.5, 0], ["Ru", "2h", 0.5, 0.5, 0.1971], ["Ru", "2h", 0.5, 0.5, 0.3926], ["Sn", "1b", 0, 0, 0.5]], "relaxed_in": "r²SCAN", "starting_structure": "a calculated one from the Alexandria database"}, "values": {"plasma_frequency_eV": 3.05, "rms_fermi_velocity_1e5_m_per_s": 6.01, "resistivity_times_mean_free_path_1e-16_ohm_m2": 33.8, "lowest_plasma_frequency_eV": 0.95, "highest_plasma_frequency_eV": 3.67, "resistivity_times_mean_free_path_along_best_axis_1e-16_ohm_m2": 23.4, "resistivity_times_mean_free_path_along_worst_axis_1e-16_ohm_m2": 320}, "ground_state": {"method": "r²SCAN", "program": "dft", "energy_above_hull_meV_per_atom": 56, "magnetic_order": "none"}, "notes_on_the_results": {"notes": ["The plasma frequency is 3.67 eV in the ab plane and 0.95 along c, with a root mean square of 3.05. On their own k-mesh, these sums have 0.15 states per eV and atom at the Fermi level.", "The resistivity times λ is 23.4 × 10⁻¹⁶ Ω m² in the ab plane and 320 along c, with a harmonic mean of 33.8."]}, "run_times": {"this_property": ["r²SCAN single point with band energies (10 atoms, 324 k-points, bands at 63 k-points): 16 s on 4 vCPUs (AMD EPYC).", "r²SCAN single point with band energies, 4 runs (10 atoms, 324 k-points): from 10 s (bands at 144 k-points) to 18 s (bands at 320 k-points) on 16 vCPUs (AMD EPYC), summing to 56 s.", "BoltzTraP2, band interpolation and Boltzmann transport, 3 runs (10 atoms): from 4 s (7 bands, 63 irreducible k-points) to 5 s (9 bands, 344 irreducible k-points) on 4 vCPUs (Intel Xeon), summing to 14 s.", "Together these used 17 vCPU-minutes."]}}